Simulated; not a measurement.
{"formula": "RbK2Cu2Cl6", "space_group": "C2/m", "property": "relaxed structure and formation energy", "method": {"name": "r²SCAN+U+rVV10 (U = 3 eV on Cu)", "program": "dft", "known_error": "On oxides, oxysalts and halides of mono- and divalent Cu in our tests, each left out of the fit of its elements' energies, it missed measured formation enthalpies by 0.02 eV per atom on average. Its competing phases and elements may have used any of our builds. Put on one zero, their energies agreed within 0.13 meV per atom in nine of ten, but about one magnetic run in fifty ended in another state."}, "notes": ["A learned potential took the relaxation's first steps, and DFT finished it. No distortion of lower symmetry was looked for, except any that an order of spins or orbitals brings, so the crystal may be unstable against one.", "The hull is built from a list of measured and predicted phases of these elements, in the same method. Most of those were relaxed by a learned potential and then loosely by DFT, which in a few left the potential's cell as it was.", "The energies of the metals with a U, and of O₂, F₂ and Cl₂, each have a shift that is fitted to measured formation enthalpies.", "The states at the Fermi level are averaged over about 0.1 eV.", "A label such as Cl1 counts that element's sites, in the structure's order.", "The formation energy is relative to bcc Rb, bcc K, Cu's fitted energy and Cl₂'s fitted energy.", "Our list of phases has no other structure of this formula, so none was compared.", "r²SCAN+U+rVV10 can choose the wrong magnetic order, or give one to a crystal that really has none."], "caution": "Some of these results are doubtful; see the notes after them.", "structure": {"cell": {"a": 10.084, "b": 7.031, "c": 9.336, "beta": 106.61}, "sites": [["Rb", "2a", 0, 0, 0], ["K", "4i", 0.1848, 0, 0.6119], ["Cu", "4i", 0.4812, 0, 0.1762], ["Cl", "4i", 0.3159, 0, 0.9607], ["Cl", "8j", 0.0515, 0.2443, 0.3179]], "relaxed_in": "r²SCAN+U+rVV10 (U = 3 eV on Cu)", "before_relaxation": {"source": "a calculated one from the Alexandria database", "space_group": "C2/m", "cell": {"a": 10.742, "b": 7.188, "c": 9.536, "beta": 109.1}, "sites": [["Rb", "2a", 0, 0, 0], ["K", "4i", 0.1842, 0, 0.63], ["Cu", "4i", 0.4648, 0, 0.1958], ["Cl", "4i", 0.3083, 0, 0.982], ["Cl", "8j", 0.0587, 0.2478, 0.3229]]}}, "values": {"formation_energy_eV_per_atom": -1.509, "energy_above_hull_meV_per_atom": 74, "band_gap_eV": 0.0, "states_at_fermi_level_per_eV_per_atom": 0.42, "unenhanced_sommerfeld_coefficient_mJ_per_K2_per_mol_of_atoms": 0.98, "density_g_per_cm3": 2.64, "volume_Å3_per_atom": 28.83, "magnetic_order": "ferromagnetic", "kind_of_order_is_decided_in_this_method": false, "net_moment_μB_per_formula_unit": 1.0, "dimensions_of_bonding": 3, "is_polar": false, "nearest_neighbours_Å": {"Cu–Cl": 2.22, "K–Cl": 3.12, "Rb–Cl": 3.31}, "neighbours": {"Rb": "10 Cl (2 at 3.31, 4 at 3.34 and 4 at 3.94 Å) and 4 Cu at 3.91 Å", "K": "7 Cl (2 at 3.12, 3 at 3.15 and 2 at 3.19 Å)", "Cu": "4 Cl (3 at 2.22 and 1 at 2.70 Å) [CuCl₄, with angles of 93, 97, 108 and 125°]", "Cl1": "2 Cu at 2.22 and 2.70 Å (87° apart), 1 K at 3.15 Å and 3 Rb (1 at 3.31 and 2 at 3.94 Å)", "Cl2": "1 Cu at 2.22 Å, 3 K (1 at 3.12, 1 at 3.15 and 1 at 3.19 Å) and 1 Rb at 3.34 Å"}, "shortest_distances_of_other_pairs_Å": {"K–Cu": 3.38, "Cu–Cu": 3.42, "K–K": 3.72}, "lowest_mixture_of_other_formulas": [{"formula": "K2CuCl3", "space_group": "Pnma", "share_of_atoms": 0.545, "formation_energy_eV_per_atom": -1.749, "structure_is_from": "the Materials Project"}, {"formula": "RbCuCl3", "space_group": "I4/mcm", "share_of_atoms": 0.455, "formation_energy_eV_per_atom": -1.385, "structure_is_from": "the Materials Project"}], "energy_above_that_mixture_meV_per_atom": 74}, "notes_on_the_results": {"notes": ["Through its 4 Cl, Cu shares an edge with 1 Cu. That count leaves out Rb and K.", "The magnetic order is undecided, since the lowest states are too close to rank with confidence.", "Occupations of the d shells' natural orbitals, out of 1 for each spin, with U = 3 eV on Cu: Cu, majority 1.00 × 2, 0.99 × 3 and minority 1.00 × 2, 0.99 × 2, 0.70.", "The electrons with a U may settle in several states, and this is the lowest that a search found in this cell.", "Its Fermi level lies about 0.2 eV above a gap of about 0.5 eV, with 1 electron between them for every 11 atoms, and about 0.3 eV below a gap of about 3.5 eV, with 1 hole between them for every 11 atoms.", "The crystal comes out as a metal with its U, which suits insulators: a U favours moments, and an order of charges or orbitals that would open a gap can be missed."]}, "run_times": {"relaxation_and_ground_state": ["The learned potential PET-MAD, first guess at the structure, which DFT may not use (11 atoms): 9 s on 4 vCPUs (AMD EPYC).", "r²SCAN+U+rVV10 single point, 5 runs (11 atoms): from 15 s (18 k-points, spin-polarised, light settings) to 22 s (30 k-points, spin-polarised) on 4 vCPUs (Intel Xeon), summing to 90 s.", "r²SCAN+U+rVV10 single point, 19 runs (spin-polarised): from 6 s (11 atoms, 128 k-points, light settings) to 95 s (22 atoms, 192 k-points) on 16 vCPUs, summing to 8.7 min.", "r²SCAN+U+rVV10 search for the lowest filling of the orbitals, 2 runs (11 atoms, spin-polarised, light settings): 24 s (9 k-points) and 26 s (12 k-points) on 4 vCPUs (Intel Xeon).", "r²SCAN+U+rVV10 relaxation (11 atoms, 128 k-points, spin-polarised, 7 steps): 58 s on 16 vCPUs (Intel Xeon).", "r²SCAN+U+rVV10 single point with band energies, 2 runs (11 atoms, 384 k-points, spin-polarised): 15 s (bands at 10 k-points) and 27 s (bands at 232 k-points) on 16 vCPUs (AMD EPYC).", "Together these used 2.9 vCPU-hours."]}}